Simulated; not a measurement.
{"film": "amorphous In–Ga–Mg oxide (In:Ga:Mg = 1:1:1)", "defect": "one added H", "series": "Added H atoms in amorphous In–Ga–Mg oxide (In:Ga:Mg = 1:1:1), from site to site", "method": "Plane-wave PAW DFT in our DFT code, at the one k-point (¼, ¼, ¼) and at the film's own fixed lattice. r²SCAN found the structures, with the middle of a smooth cutoff at 330 eV in the searches and then at 540 eV. HSE06, DD-PBE0 and HISS are single points at those structures, at 510 eV. DD-PBE0 has 1/ε∞ = 0.3 of exact exchange, by the film's calculated ε∞, and HISS is a double range-separated hybrid. An even number of electrons was relaxed without spin, and then tested for a lower magnetic state in r²SCAN, but in the hybrids only at saddles with a narrow gap. \"HSE06, relaxed\" is no single point, but has each structure converged again in HSE06. At each charge DFT relaxed starting structures about the site, and for a full shell that stayed there a learned potential proposed more. The lowest form at the site was taken, which needn't be the lowest in the cell. Where hops were searched, it then settled, step by step, into any lower minimum that it reaches with its electrons kept, either over less than 0.2 eV or, if that minimum is no hop away, by a way no higher than its lowest hop. Values are for the settled form unless they say otherwise. H was searched throughout one sphere, of radius 3.5 Å about an O, so its forms lie at different places. At +1 it's a hydroxyl. At −1 it was searched as H⁻ on metal, and separately as a hydroxyl beside two electrons that metals trap within 4.2 Å of the H, and a level takes the lower of those in each method unless it says otherwise. That second search mostly began by drawing two metals together as the O between them made way, or by making room for a lone pair on any Sn, Sb or Ge. It had no learned potential, hops or settling, so how fast its form arises is unknown, and charge 0 wasn't started from it. A formation energy has the Fermi level at the conduction edge, counts O from ½O₂ and H from ½H₂ at rest, and has Kumagai and Oba's correction for a charge's images. A level (q/q′) is the Fermi level at which those charges tie. Levels are counted from the same method's conduction edge in the perfect cell, with its atoms at rest, so a negative one is in the gap and a positive one in the band. That edge is at Γ, from a 2×2×2 mesh. Electrons that spread over more than a quarter of the atoms are the band's, and give no value. Atoms' shares and charges, lengths and harmonic wavenumbers are r²SCAN's. A free energy adds the ideal gas and three modes for each atom that comes or goes, and no other change in the film's vibrations or edges. To see whether the glass itself had relaxed, each full shell's form was undone, with any missing O put back in the best of up to 25 holes. A form one hop away wasn't, and may include such a gain. It's the end of one of the lowest few hops, and others may end lower. A metal counts as bonded to O and to H within 2.65 and 2.45 Å for In, 2.35 and 2.2 Å for Ga and 2.65 and 2.45 Å for Mg. A bond to O is broken or made if it passes that by 0.15 Å on both sides. Coordinates are in Å from the O, the vacant site, the H or the middle of two H.", "film's_making": "The film is modelled by 6 cubic and periodic cells of 154 atoms, with no surface and no hydrogen of their own. They're fully oxidised (In at +3, Ga at +3, Mg at +2), so no cation dopes them, and they have no carriers. A learned potential cooled each from a melt, at 30 K/ps from 1,900 to 700 K, at no pressure. Its cations began mixed at random, and cells so small can't show whether they would separate. r²SCAN relaxed the cells to zero pressure, though a cube keeps a shear stress, mostly of 1 to 2 GPa, and aged them: it put a vacancy (neutral, and +2) or a proton at each O, or a hydride beside each metal atom, relaxed, undid that and relaxed again, and kept forms that were over 0.04 eV lower with no O–O or metal–metal bond. A wider search can still find lower ones. A sputtered or ALD film isn't made so, and its structure may differ.", "known_errors": "A random sample of defects was repeated, across some tens of amorphous oxides of In or Sn with various other cations. At the same structures, 34 r²SCAN levels differed in VASP by 0.03 eV, and 70 formation energies by 0.05 (root mean squares; 2 and 4% of the gap). From each method's conduction edge, 136 levels lay on average 0.53 eV higher in r²SCAN than in the RPA with G₀W₀'s edge, and 0.38 higher in HSE06 (20 and 14% of G₀W₀'s gap). DD-PBE0's and HISS's differed from the RPA's by 2 and 4% of it (root mean squares), though their gaps are 19 and 23% wider. None of those was a one-electron level, or that of a hydroxyl's own search. At 16 sites in ten oxides with other cations than In, Ga and Zn, about 50% more starts were added to r²SCAN's search for a hydroxyl at −1. Fourteen kept their energy within 0.05 eV. One came out 0.09 eV higher, and one 0.74 lower, which lowers its level by about a third of r²SCAN's gap. The following tests are of the same methods in amorphous In–Ga–Zn oxides. At 34 sites r²SCAN's search was repeated with twice the effort and another seed. Of their 60 forms, 49 kept their energy within 0.05 eV. Seven came out lower, by up to 0.4 eV (about 30% of r²SCAN's gap), and four higher, by up to 0.75. Forms in five compositions were relaxed again in cells eight times as large, in r²SCAN at the lower cutoff and with no new search. Some bare vacancies then gave their electrons to the band, and fell by 0.4 to 1.5 eV (30% of r²SCAN's gap or more), so the small cell can hold forms that a film wouldn't. They were all three neutral ones whose filled level lay within 0.3 eV of the conduction edge, three of 13 from there to 0.7, and seven of nine at +1 within 0.6, but none of 13 deeper forms. With electrons kept at the defect, 39 levels moved by 0.05 eV (root mean square; 4% of that gap), and 81 formation energies by 0.06, but 20 others, in which more than five atoms move over 0.5 Å, by 0.18 (15%). Those tests were made before the hydroxyl was searched at −1. With about twice the starts its energy stayed within 0.05 eV at 17 of 24 sites, fell at six, by up to 0.3 eV (about 25% of r²SCAN's gap), and rose at one, by 0.4. A site then also starts from the whole cell's other minima, which lowered about one in eight, by a median of 0.3 eV and up to 1.2. Others may be missed by as much. In cells eight times as large, 20 forms with two electrons trapped beside one H were relaxed again too. Five of the nine whose filled level lay over r²SCAN's conduction edge or within 0.3 eV of it gave them to the band, but none of 11 deeper ones. With their electrons kept, their levels moved by 0.05 eV (root mean square; 3% of r²SCAN's gap). With the hydroxyl, 13 r²SCAN levels differed in VASP by 0.02 eV (2% of the gap), and 11 lay on average 0.57 eV over the RPA's, HSE06's 0.36 over, DD-PBE0's 0.04 under and HISS's 0.06 over (19, 12, 1 and 2% of G₀W₀'s gap). The correction for images puts its whole charge at the H, which by a model of two point charges lowers its level by about 0.02 eV.", "lab_check": "Nothing that this method gives for defects in this film has been checked against measurements. Against six measured amorphous oxides with Sn or Mg, HSE06's gaps were on average 31% too narrow, and HISS's and DD-PBE0's 12 and 15% off (root mean squares). What follows is of the same method in oxides of In, Ga and Zn alone. We found no measured thermodynamic level or formation energy of this defect in an amorphous film, so those and their trends with composition are unchecked. r²SCAN and HSE06 make H a shallow donor in crystalline ZnO, In₂O₃ and β-Ga₂O₃, as H or muonium is observed to be, while DD-PBE0 and HISS put its (+1/−1) level 0.3 eV under β-Ga₂O₃'s conduction edge. In dense amorphous InGaZnO₄ each method makes the lowest H⁺ stabler than the lowest H⁻ up to the conduction edge, in all eight cells, and in HSE06 no neutral atom was stable at any of 58 sites, as measured carriers and muons imply. A hydroxyl beside two trapped electrons, which was searched after that check, is stabler than the cell's lowest H⁺ at the edge in one of them in DD-PBE0 and HISS, and in none in r²SCAN or HSE06. With no bar set, H⁻'s filled level there (at the 50 or so sites where it stood out from the valence band) was on average 27% shallower in HSE06 than a measured state that grows with H but may be OH's, and 3 to 6% deeper in HISS and DD-PBE0. Five of hydrogen's harmonic wavenumbers in crystalline ZnO and In₂O₃ were 5.3% from measured ones in r²SCAN (root mean square, with the stretches' anharmonicity taken out), which just misses our bar of 5%. HSE06's gap of amorphous InGaZnO₄ is 21% under measured ones, and DD-PBE0's and HISS's are 8 to 9% over.", "cell": {"atoms": "In22 Ga22 Mg22 O88", "side_Å": 12.42, "film's_density_g/cm³": 5.2}, "site": "cell 6, site 151, an O that was chosen at random, apart from its cell's others", "cell's_gap_eV": {"r²SCAN": 1.78, "HSE06": 2.81, "DD-PBE0": 3.99, "HISS": 3.75, "HSE06, relaxed": 2.9}, "calculated_static_permittivity_in_the_correction": 12.0, "charges": [{"charge": "+1", "starting_structures": "55, of which 8 went to another place or bonding", "hydrogen_is": "a hydroxyl", "hydrogen": [{"nearest_O_Å": 0.979, "next_O_Å": 1.67, "between_those_O_Å": 2.57, "nearest_O's_metals": "Ga at 1.83 Å (4 O), Mg at 1.96 Å (5 O)", "Bader_charge_e": 0.64}], "from_the_chosen_site_Å": 0.92, "film's_change": {"furthest_move": "Ga by 1.15 Å", "move_over_0.5_Å": "1 Ga, 1 Mg and 1 O", "bonds_broken": "1 In–O, 1 Ga–O and 1 Mg–O", "bonds_made": "1 Ga–O and 2 Mg–O"}, "atoms_within_3.5_Å_xyz": "H 0.00 0.00 0.00; O 0.45 -0.18 0.85; O 0.07 0.40 -1.62; Mg 2.40 -0.35 0.78; Ga 0.00 0.01 2.61; Ga 0.03 2.22 -1.45; Ga 1.71 0.03 -2.40; Mg -1.17 -0.74 -2.63; O -1.45 2.65 -0.51; O 2.96 -0.67 -1.21; O 1.76 2.64 -0.96; In -2.99 1.69 0.36", "H's_wavenumbers_cm⁻¹": [3391, 937, 696], "formation_energy_eV": {"r²SCAN": -0.49, "HSE06": -0.28, "DD-PBE0": 0.22, "HISS": 0.11, "HSE06, relaxed": -0.25}, "of_which_the_images'_correction_in_r²SCAN_eV": 0.13, "to_add_for_a_free_energy_eV": {"for its H, against 0.05 bar of H₂": {"100 °C": 0.43}}}, {"charge": "0", "searched_without": "any start from the hydroxyl beside trapped electrons, which with one electron may be a form too, and the lowest", "starting_structures": "2, of which 2 gave electrons to the conduction band", "no_form": "r²SCAN found none here, and the hybrids weren't tried."}, {"charge": "−1", "searched_as": "H⁻ on metal", "starting_structures": "45, of which 6 went to another place or bonding and 2 gave electrons to the conduction band", "hydrogen_is": "H on metal", "hydrogen": [{"nearest_O_Å": 2.385, "its_metals": "In at 1.81 Å (4 O), Mg at 1.90 Å (3 O)", "Bader_charge_e": -0.56}], "from_the_chosen_site_Å": 2.21, "film's_change": {"furthest_move": "Mg by 1.02 Å", "move_over_0.5_Å": "1 Mg, 2 O and 1 In", "bonds_broken": "2 In–O and 3 Mg–O", "bonds_made": "1 Ga–O and 2 Mg–O"}, "atoms_within_3.5_Å_xyz": "H 0.00 0.00 0.00; In -1.13 1.40 0.24; Mg 0.37 -0.75 -1.70; O 2.25 0.38 0.70; Ga 1.85 1.63 -0.63; O -1.54 -0.90 -1.94; O -2.49 -0.35 0.81; O 0.37 2.64 -0.48; O 1.80 0.44 -2.05; Ga 1.74 0.13 2.43; Mg -1.52 -0.42 2.56; O -1.19 -2.75 0.39; O 0.38 -1.08 2.88; O -1.26 1.64 2.36; Ga -2.64 -1.75 -0.48; O -2.68 1.70 -1.14; O 0.66 -2.65 -2.00", "H's_wavenumbers_cm⁻¹": [1598, 941, 814], "highest_filled_Kohn–Sham_level_with_over_8%_on_H,_where_near_or_over_the_valence_edge_eV": {"r²SCAN": -1.68, "HSE06": -2.53, "DD-PBE0": -3.69, "HISS": -3.4, "HSE06, relaxed": -2.58}, "formation_energy_eV": {"r²SCAN": 1.03, "HSE06": 0.77, "DD-PBE0": 0.23, "HISS": 0.31, "HSE06, relaxed": 0.75}, "of_which_the_images'_correction_in_r²SCAN_eV": 0.08, "a_lower_form_one_hop_away": {"hop": "H moves among the metals", "barrier_in_r²SCAN_eV": 1.15, "formation_energy_eV": {"r²SCAN": 0.89, "HSE06": 0.76, "DD-PBE0": 0.26, "HISS": 0.43, "HSE06, relaxed": 0.72}}, "to_add_for_a_free_energy_eV": {"for its H, against 0.05 bar of H₂": {"100 °C": 0.32}}}, {"charge": "−1", "searched_as": "a hydroxyl beside two trapped electrons", "starting_structures": "75, of which 11 went to another place or bonding, 18 gave electrons to the conduction band and 5 trapped their charge elsewhere in the film. The structure given was relaxed from a minimum of another search in this cell", "hydrogen_is": "a hydroxyl", "hydrogen": [{"nearest_O_Å": 1.008, "next_O_Å": 1.68, "between_those_O_Å": 2.68, "nearest_O's_metals": "Mg at 2.01 Å (5 O), In at 2.10 Å (6 O)", "Bader_charge_e": 0.64}], "trapped_electrons": {"of_the_highest_filled_level": "Ga with 3 O has 20% (and gains 0.65 e), In with 4 O has 17% (and gains 0.53 e)", "closest_of_those_metals": "Ga–In at 2.53 Å, against 3.58 in the perfect film"}, "from_the_chosen_site_Å": 3.18, "film's_change": {"furthest_move": "Ga by 1.93 Å", "move_over_0.5_Å": "1 Ga, 1 Mg, 6 O and 1 In", "bonds_broken": "4 In–O, 2 Ga–O and 1 Mg–O", "bonds_made": "3 In–O, 1 Ga–O and 1 Mg–O"}, "atoms_within_3.5_Å_xyz": "H 0.00 0.00 0.00; O 0.77 0.58 0.29; O -1.19 -1.13 -0.33; In 1.14 0.37 2.35; Mg 0.91 2.53 -0.17; Mg -1.95 -1.38 1.41; Ga 2.51 -0.81 -1.40; O -0.83 -0.52 2.83; Ga -2.58 -0.85 -1.41; O 1.33 -1.02 -2.86; O 1.97 -2.54 -0.85; O -0.92 3.26 -0.06; O 0.42 2.46 2.34; O 1.63 2.37 -1.98", "H's_wavenumbers_cm⁻¹": [2877, 1146, 899], "trapped_electrons'_Kohn–Sham_level_eV": {"r²SCAN": -0.98, "HSE06": -1.65, "DD-PBE0": -2.71, "HISS": -2.27, "HSE06, relaxed": -1.71}, "formation_energy_eV": {"r²SCAN": 0.58, "HSE06": 0.18, "DD-PBE0": -0.38, "HISS": -0.29, "HSE06, relaxed": 0.14}, "of_which_the_images'_correction_in_r²SCAN_eV": 0.06, "relaxed_at_+1,_in_r²SCAN_at_the_lower_cutoff": {"over_the_form_given_at_+1_eV": 0.58, "film's_furthest_atom_from_its_first_place_Å": 1.53}}], "level_(+1/−1)_from_the_conduction_edge_eV": {"r²SCAN": 0.54, "HSE06": 0.23, "DD-PBE0": -0.3, "HISS": -0.2, "HSE06, relaxed": 0.19}, "that_level_with_each_form_at_−1_eV": {"searched as H⁻ on metal": {"r²SCAN": 0.76, "HSE06": 0.53, "DD-PBE0": 0.01, "HISS": 0.1, "HSE06, relaxed": 0.5}, "searched as a hydroxyl beside two trapped electrons": {"r²SCAN": 0.54, "HSE06": 0.23, "DD-PBE0": -0.3, "HISS": -0.2, "HSE06, relaxed": 0.19}}, "that_level_with_the_lower_forms_one_hop_away_eV": {"r²SCAN": 0.54, "HSE06": 0.23, "DD-PBE0": -0.3, "HISS": -0.2, "HSE06, relaxed": 0.19}, "stable_charge_at_the_conduction_edge,_before_any_hop": {"r²SCAN": "+1", "HSE06": "+1", "DD-PBE0": "−1", "HISS": "−1", "HSE06, relaxed": "+1"}, "those_methods_agree_on_it": false, "notes": ["In the first form at −1, the film doesn't go back once the defect is undone, but in r²SCAN stays 0.10 eV over where it began.", "In the second form at −1, the film doesn't go back once the defect is undone, but in r²SCAN stays 0.97 eV over where it began."], "note_on_the_runs": "A run of rough relaxations has up to four, with the time of all and the steps of the longest.", "run_times": ["rough r²SCAN relaxations of a search, in our DFT code, 53 runs (154 to 155 atoms): 64 to 1,692 s each on 4 vCPUs (AMD EPYC, Intel Xeon).", "relaxations with a learned potential, and not DFT, 2 runs (155 atoms): 6 to 8 s each on one shared H100.", "r²SCAN relaxation and single point, in our DFT code, 6 runs (154 to 155 atoms): 149 to 587 s each on 8 vCPUs (AMD EPYC, Intel Xeon).", "single points in HSE06, DD-PBE0, HISS, with the search for lower states, in our DFT code, 4 runs (154 to 155 atoms): 39 to 44 s each on one H100.", "HSE06 relaxation and single point, in our DFT code, 4 runs (154 to 155 atoms): 22 to 35 s each on one H100.", "r²SCAN force constants by finite differences, in our DFT code, 3 runs (155 atoms): 174 to 1,116 s each on 8 vCPUs (AMD EPYC, Intel Xeon).", "the molecule H₂ in each method, in our DFT code (2 atoms): 104 s on 8 vCPUs (AMD EPYC).", "single points in r²SCAN, HSE06, DD-PBE0, HISS, with the search for lower states, in our DFT code (154 atoms): 106 s on one H100.", "single points in HSE06, with the search for lower states, in our DFT code (154 atoms): 34 s on one H100."]}